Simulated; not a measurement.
{"formula": "C6H11NO2", "space_group": "P2_1/c", "property": "Bader charges", "method": {"name": "r²SCAN+rVV10, with Bader's analysis of the density", "program": "our DFT code", "known_error": "In our tests on over 100 crystals, our DFT code's and VASP's mean charges of an element differed by 0.01 e in the median, and by about 0.3 e at most, in perchlorates, where our DFT code's match a calculation with all the electrons."}, "notes": ["Sites are numbered by element in the order of the structure's list, and are given only where an element's atoms differ by 0.05 e or more.", "A Bader charge is not an oxidation state: in a salt it's usually smaller, and in an alloy it also counts how the atoms share the space.", "Our own script averages the atoms' charges, and gives any maximum of the density on a bond between two like atoms of a non-metal or metalloid to those atoms.", "The remaining notes are on the crystal's structure and ground state.", "In a crystal of molecules, the gap in r²SCAN+rVV10 was typically 35 to 45% narrower than by G₀W₀ in our tests."], "caution": "The crystal's structure or ground state is in some doubt; see the notes after the results.", "structure": {"cell": {"a": 8.38, "b": 5.131, "c": 14.162, "beta": 91.07}, "sites": [["C", "4e", 0.1163, 0.1931, 0.1843], ["C", "4e", 0.2362, 0.0058, 0.4901], ["C", "4e", 0.2521, 0.1326, 0.6506], ["C", "4e", 0.3224, 0.99, 0.7357], ["C", "4e", 0.3405, 0.2459, 0.4916], ["C", "4e", 0.3776, 0.2072, 0.0963], ["H", "4e", 0.0467, 0.6513, 0.4135], ["H", "4e", 0.0271, 0.1873, 0.7196], ["H", "4e", 0.1221, 0.706, 0.0926], ["H", "4e", 0.1666, 0.0585, 0.237], ["H", "4e", 0.2353, 0.6372, 0.2687], ["H", "4e", 0.2738, 0.0942, 0.9585], ["H", "4e", 0.3616, 0.1303, 0.7892], ["H", "4e", 0.3707, 0.002, 0.1156], ["H", "4e", 0.4252, 0.6268, 0.2157], ["H", "4e", 0.4463, 0.2118, 0.4494], ["H", "4e", 0.4974, 0.2239, 0.6149], ["O", "4e", 0.0442, 0.0469, 0.1102], ["O", "4e", 0.197, 0.6192, 0.9184], ["N", "4e", 0.1946, 0.5506, 0.0785]], "relaxed_in": "r²SCAN+rVV10", "starting_structure": "a measured one from the Crystallography Open Database"}, "values": {"mean_charges_e": {"C": 0.4, "H": 0.13, "O": -1.24, "N": -1.32}, "charges_of_unlike_sites_e": {"C1": 0.52, "C2": 1.53, "C3": 0.4, "C4": -0.03, "C5": -0.02, "C6": 0.0, "H1": 0.63, "H2": 0.03, "H3": 0.5, "H4": 0.03, "H5": 0.04, "H6": 0.07, "H7": 0.01, "H8": 0.02, "H9": 0.0, "H10": 0.02, "H11": 0.03, "O1": -1.21, "O2": -1.28}, "mean_basin_volumes_Å3": {"C": 7.5, "H": 5.5, "O": 16.9, "N": 13.1}}, "ground_state": {"method": "r²SCAN+rVV10", "program": "our DFT code", "energy_above_hull_meV_per_atom": 103, "magnetic_order": "none"}, "notes_on_the_results": {"notes": ["The remaining notes are on the crystal's structure and ground state.", "Its volume ends 5% smaller than in the measured structure from which it began. The calculation leaves out thermal and zero-point expansion.", "Another structure of this formula, a measured one (COD 4505016) in space group P-1, made of separate C₆H₁₁O₂N molecules whose atoms are bonded differently, lies 16 meV per atom below the crystal."]}, "run_times": {"this_property": ["Our DFT code, r²SCAN+rVV10 single point with Bader charges (80 atoms, 72 k-points): 49 s on 16 vCPUs (Intel Xeon)."]}}